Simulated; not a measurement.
{"material": "amorphous SiO₂/largely crystalline HfO₂ with an oxide layer of 75% P and 25% Li", "family": "dipole layers between amorphous silica and largely crystalline hafnia", "design": {"dopant": "Li", "codopant": "P", "share": 75}, "added_cations_1e14_per_cm2": {"Li": 1.81, "P": 5.44}, "method": "Learned potentials made this structure. NEP89 quenched the two films, and PET-MAD relaxed them, and then, with every mass set to 25 u, melted the middle of the stack at 5000 K, held it at 3200 K for 4.5 ps, cooled it to 1400 K in 9 ps and then to 100 K, and relaxed it. r²SCAN at 500 eV (PAW, Γ point, dipole correction) then relaxed it for up to 12 steps, towards 0.12 eV/Å. Atoms tagged 0 stayed where the potentials put them, and those tagged 2 moved as one body. The undoped stacks' and crystalline oxides' values were calculated beforehand in the DFT code, with the same PAW files. A threshold shift is the vacuum step of a blank, which is the same stack with a layer of HfO₂, less this stack's. In trials with P alone, no chain of bonds joined the silica to the hafnia in 3 of 16 cells. The shift of such a cell is that of two separate faces with the oxide between them, and not of a bonded gate stack.", "check_against_measurements": "This method missed its check: for six elements, differences between mean shifts were 0.32 V off, where 0.25 was allowed and predicting no change gives 0.44. That supports a large change's direction, and not its size. The other quantities are unchecked. No measured shift was compared for Li. No measured shift was compared for P.", "limits": "There is no silicon channel, gate metal or fixed charge, and the layer was put at the interface by hand. The potentials have no explicit long-range electrostatics. PET-MAD's energies favour large dipoles more than r²SCAN's do, so it probably exaggerates differences between layers. The slab's free faces can set its gap. The melt's height is fixed by an assumed volume for each oxide, which the added thickness mostly repeats.", "note": "This is one small glass. Its step scatters from glass to glass by 0.6 to 1.2 V, depending on the layer, so only the mean of many is a prediction. A state's shares are as the DFT code divides it among the atoms, and another division would give other shares.", "zero_of_the_shifts": "The blank only adds HfO₂ to HfO₂, which should shift nothing, yet its vacuum step lies 0.26 ± 0.05 V from that of the stack with no layer, for an unknown cause. So the zero of these shifts is unsure by about that much, and those from the blank were mostly more negative than the measured ones.", "threshold_shift_of_all_cells_V": {"mean": -0.681, "standard_error": 0.123, "cells": 127, "mean_from_the_stack_with_no_layer": -0.417}, "r2SCAN": {"vacuum_step_hafnia_less_silica_eV": -1.01, "slab_gap_eV": 4.27, "highest_filled_state_shares": {"O": 0.96, "Si": 0.0, "Hf": 0.04, "P": 0.0, "Li": 0.0}, "lowest_empty_state_shares": {"O": 0.44, "Si": 0.0, "Hf": 0.55, "P": 0.0, "Li": 0.0}, "threshold_shift_V": 0.003, "largest_force_left_eV_per_angstrom": 0.101, "dopants": {"Li": {"effective_coordination_number": 2.99, "oxygen_bond_angstrom": 2.03, "share_of_its_oxygens_on_Si": 0.17, "share_of_its_oxygens_on_Hf": 0.5}, "P": {"effective_coordination_number": 3.92, "oxygen_bond_angstrom": 1.538, "share_of_its_oxygens_on_Si": 0.0, "share_of_its_oxygens_on_Hf": 0.87}}, "Si_O_Si_bridges": 47, "oxygens_on_one_Si": 2, "O_O_bonds": 0}, "structure_from_the_learned_potentials": {"cell_angstrom": [10.5, 10.5, 30.0], "elements": "O Si O Si O O O O O O Si O Si O O O O Si O Si O O O Si O O Si O O O O Si Si Si O O Si O Si O O O O O O O Si Si Si O Si O Si Si O Si O O O O Si O Si Si O O O O O O Si O O Hf O O Hf Hf Hf Hf O Hf O O Hf O Hf Hf Hf Hf O Hf O O O Hf O O Hf Hf O O O O O O O O O O O Hf Hf O O O O O Hf O Hf Hf O Hf Hf O O O Hf O O O O O O O Hf O O O O O O O P O O O O Li O O Li P O P O O O O P O O O O P O P", "tags": "011100111010010010100100011001100000111000110001110100000111101111111011211212222112122221111221122112222122121211212221211211122221121111121211111111111111111111111111", "positions_angstrom": [[3.092, 1.121, 7.728], [0.314, 8.692, 11.499], [5.375, 6.005, 9.82], [5.844, 9.146, 10.953], [2.183, 6.984, 5.937], [3.866, 6.94, 7.978], [1.753, 2.218, 9.74], [10.152, 8.218, 10.074], [2.805, 0.79, 11.692], [9.058, 6.115, 8.646], [2.849, 9.876, 10.88], [5.565, 9.463, 7.57], [1.804, 0.98, 8.694], [0.28, 5.777, 10.593], [3.583, 2.873, 5.914], [0.832, 9.074, 6.575], [9.352, 1.412, 10.125], [8.568, 6.41, 7.136], [1.999, 10.117, 9.51], [7.041, 9.083, 8.131], [3.903, 4.361, 8.211], [10.484, 7.534, 12.582], [1.005, 6.893, 8.248], [4.42, 4.039, 6.697], [9.868, 6.897, 6.246], [5.684, 7.799, 11.869], [6.86, 1.347, 12.028], [9.535, 0.22, 5.567], [8.294, 2.97, 8.197], [0.519, 2.104, 12.065], [4.352, 9.494, 10.463], [8.001, 0.454, 6.1], [0.483, 0.132, 6.302], [3.167, 1.306, 6.123], [6.786, 10.088, 5.362], [8.024, 4.979, 6.513], [3.044, 5.015, 11.79], [7.288, 5.926, 11.513], [8.253, 4.693, 11.884], [7.524, 7.674, 7.378], [7.779, 2.079, 5.921], [0.487, 0.898, 7.749], [6.872, 8.884, 9.718], [9.566, 5.153, 12.741], [7.997, 10.326, 7.629], [5.934, 3.531, 6.904], [3.774, 6.914, 6.333], [8.252, 2.559, 9.77], [1.988, 2.15, 11.353], [1.943, 8.704, 11.521], [7.532, 3.424, 6.845], [4.56, 5.452, 12.249], [3.947, 5.738, 9.084], [5.308, 9.598, 5.973], [4.627, 8.132, 5.621], [0.841, 7.464, 6.725], [4.285, 0.281, 5.555], [5.934, 0.635, 16.234], [6.504, 10.274, 11.861], [8.415, 1.416, 12.554], [9.759, 1.138, 11.69], [4.343, 5.45, 5.869], [10.359, 6.752, 9.387], [5.718, 6.244, 11.381], [8.686, 3.891, 10.581], [1.819, 5.594, 12.695], [2.88, 3.405, 11.837], [2.88, 5.606, 10.278], [6.859, 2.058, 10.522], [1.712, 0.873, 5.49], [0.329, 6.008, 12.202], [5.789, 1.859, 13.12], [3.704, 3.052, 22.631], [7.864, 4.421, 14.797], [2.545, 1.206, 20.934], [8.904, 8.298, 24.586], [7.679, 1.454, 17.195], [10.201, 3.047, 24.214], [2.29, 8.3, 23.113], [4.953, 3.048, 24.215], [6.425, 10.048, 22.824], [5.159, 1.98, 14.964], [4.331, 3.622, 15.824], [8.954, 6.547, 22.628], [10.325, 9.616, 16.035], [8.904, 1.3, 24.586], [10.201, 6.547, 24.214], [10.202, 10.047, 24.215], [7.538, 1.298, 23.11], [6.805, 3.072, 20.371], [9.841, 4.786, 19.587], [3.077, 3.04, 20.395], [1.064, 8.447, 17.368], [8.953, 10.046, 22.628], [3.655, 8.301, 24.589], [5.318, 9.483, 17.279], [8.991, 8.083, 16.925], [3.655, 4.804, 24.59], [2.289, 4.801, 23.114], [3.378, 6.591, 20.498], [7.384, 6.241, 18.741], [0.845, 4.798, 24.636], [3.655, 1.301, 24.588], [8.905, 4.799, 24.586], [1.176, 6.55, 22.825], [1.938, 3.268, 18.852], [8.955, 3.048, 22.627], [6.098, 8.297, 24.634], [9.152, 0.208, 17.13], [6.426, 3.047, 22.825], [5.55, 5.127, 17.422], [4.952, 10.047, 24.215], [0.38, 4.086, 18.062], [5.222, 9.108, 20.583], [6.097, 1.297, 24.636], [9.61, 3.36, 14.679], [1.176, 3.048, 22.826], [1.176, 10.05, 22.826], [7.539, 4.798, 23.11], [7.5, 2.737, 18.642], [2.288, 1.299, 23.114], [8.787, 6.305, 20.321], [7.044, 2.808, 15.692], [7.538, 8.298, 23.111], [3.474, 9.976, 20.406], [2.517, 4.908, 20.991], [4.922, 2.924, 19.902], [3.704, 10.049, 22.63], [4.952, 6.547, 24.214], [6.425, 6.547, 22.823], [3.704, 6.551, 22.63], [7.506, 4.84, 21.019], [8.338, 6.385, 15.187], [0.847, 8.298, 24.638], [7.398, 3.918, 12.993], [3.473, 0.833, 14.898], [6.996, 9.836, 20.379], [2.493, 8.349, 20.963], [7.296, 1.235, 21.003], [0.847, 1.297, 24.638], [0.533, 5.996, 17.4], [6.097, 4.797, 24.636], [7.874, 8.162, 20.894], [3.833, 9.275, 13.463], [10.461, 2.614, 15.707], [1.165, 3.436, 16.138], [3.712, 6.09, 15.907], [3.905, 9.055, 15.89], [3.885, 10.138, 18.496], [5.336, 8.202, 14.042], [10.362, 7.427, 19.42], [5.364, 7.58, 18.019], [2.649, 7.574, 16.205], [4.795, 5.086, 15.94], [0.21, 1.169, 15.341], [5.899, 6.244, 18.475], [2.289, 6.868, 18.834], [6.719, 8.3, 15.698], [9.013, 8.828, 14.683], [10.204, 10.11, 11.899], [8.2, 7.867, 15.639], [6.844, 10.305, 18.472], [5.944, 5.301, 14.97], [5.094, 5.873, 19.743], [9.563, 2.77, 17.052], [3.174, 9.816, 14.699], [1.692, 9.47, 14.911], [0.86, 7.221, 18.282]]}, "structure_after_r2SCAN": {"cell_angstrom": [10.5, 10.5, 30.0], "elements": "O Si O Si O O O O O O Si O Si O O O O Si O Si O O O Si O O Si O O O O Si Si Si O O Si O Si O O O O O O O Si Si Si O Si O Si Si O Si O O O O Si O Si Si O O O O O O Si O O Hf O O Hf Hf Hf Hf O Hf O O Hf O Hf Hf Hf Hf O Hf O O O Hf O O Hf Hf O O O O O O O O O O O Hf Hf O O O O O Hf O Hf Hf O Hf Hf O O O Hf O O O O O O O Hf O O O O O O O P O O O O Li O O Li P O P O O O O P O O O O P O P", "tags": "011100111010010010100100011001100000111000110001110100000111101111111011211212222112122221111221122112222122121211212221211211122221121111121211111111111111111111111111", "positions_angstrom": [[3.092, 1.121, 7.728], [0.389, 8.666, 11.486], [5.384, 5.976, 9.825], [5.89, 9.125, 10.966], [2.183, 6.984, 5.937], [3.866, 6.94, 7.978], [1.77, 2.209, 9.742], [10.194, 8.201, 10.077], [2.853, 0.773, 11.681], [9.058, 6.115, 8.646], [2.893, 9.87, 10.857], [5.565, 9.463, 7.57], [1.804, 0.98, 8.694], [0.282, 5.751, 10.594], [3.583, 2.873, 5.914], [0.832, 9.074, 6.575], [9.402, 1.418, 10.123], [8.568, 6.41, 7.136], [2.028, 10.111, 9.498], [7.041, 9.083, 8.131], [3.903, 4.361, 8.211], [10.536, 7.518, 12.569], [1.005, 6.893, 8.248], [4.42, 4.039, 6.697], [9.868, 6.897, 6.246], [5.74, 7.766, 11.847], [6.951, 1.29, 12.09], [9.535, 0.22, 5.567], [8.294, 2.97, 8.197], [0.578, 2.099, 12.071], [4.406, 9.5, 10.47], [8.001, 0.454, 6.1], [0.483, 0.132, 6.302], [3.167, 1.306, 6.123], [6.786, 10.088, 5.362], [8.024, 4.979, 6.513], [3.07, 5.003, 11.79], [7.274, 5.823, 11.593], [8.286, 4.632, 11.955], [7.524, 7.674, 7.378], [7.779, 2.079, 5.921], [0.487, 0.898, 7.749], [6.901, 8.882, 9.714], [9.618, 5.119, 12.773], [7.997, 10.326, 7.629], [5.934, 3.531, 6.904], [3.774, 6.914, 6.333], [8.28, 2.551, 9.786], [2.038, 2.138, 11.35], [2.022, 8.676, 11.509], [7.532, 3.424, 6.845], [4.575, 5.442, 12.267], [3.947, 5.738, 9.084], [5.308, 9.598, 5.973], [4.627, 8.132, 5.621], [0.841, 7.464, 6.725], [4.285, 0.281, 5.555], [6.367, 0.419, 16.436], [6.573, 10.228, 11.887], [8.515, 1.343, 12.577], [9.837, 1.118, 11.678], [4.343, 5.45, 5.869], [10.367, 6.733, 9.389], [5.733, 6.209, 11.389], [8.701, 3.876, 10.614], [1.844, 5.564, 12.697], [2.936, 3.395, 11.804], [2.89, 5.618, 10.286], [6.915, 2.028, 10.59], [1.712, 0.873, 5.49], [0.36, 5.984, 12.203], [5.97, 1.757, 13.283], [4.134, 2.588, 22.859], [8.198, 4.275, 14.887], [2.969, 0.747, 21.16], [9.334, 7.834, 24.813], [8.135, 1.186, 17.356], [10.631, 2.583, 24.441], [2.72, 7.835, 23.34], [5.383, 2.583, 24.443], [6.854, 9.583, 23.051], [5.569, 1.804, 15.201], [4.696, 3.396, 16.083], [9.383, 6.082, 22.856], [10.689, 9.386, 16.311], [9.334, 0.836, 24.813], [10.631, 6.082, 24.441], [10.632, 9.582, 24.442], [7.968, 0.833, 23.338], [7.214, 2.631, 20.613], [10.292, 4.369, 19.789], [3.454, 2.581, 20.597], [1.429, 8.053, 17.581], [9.383, 9.582, 22.856], [4.085, 7.836, 24.817], [5.77, 9.219, 17.445], [9.301, 7.851, 17.072], [4.085, 4.34, 24.817], [2.718, 4.336, 23.342], [3.713, 6.118, 20.712], [7.814, 5.83, 18.981], [1.275, 4.334, 24.864], [4.085, 0.836, 24.816], [9.334, 4.335, 24.814], [1.606, 6.085, 23.052], [2.334, 2.844, 19.041], [9.385, 2.584, 22.855], [6.528, 7.832, 24.861], [9.705, -0.0, 17.534], [6.856, 2.583, 23.052], [5.908, 4.842, 17.694], [5.382, 9.582, 24.442], [0.79, 3.698, 18.235], [5.756, 8.903, 20.758], [6.527, 0.833, 24.864], [9.988, 3.302, 14.805], [1.605, 2.584, 23.054], [1.606, 9.585, 23.053], [7.969, 4.333, 23.338], [7.848, 2.362, 18.844], [2.718, 0.835, 23.342], [9.198, 5.864, 20.56], [7.456, 2.607, 15.813], [7.968, 7.834, 23.338], [3.935, 9.555, 20.611], [2.902, 4.422, 21.226], [5.321, 2.554, 20.171], [4.134, 9.585, 22.858], [5.382, 6.083, 24.442], [6.855, 6.083, 23.051], [4.134, 6.086, 22.857], [7.927, 4.385, 21.239], [8.672, 6.266, 15.22], [1.276, 7.834, 24.865], [7.553, 3.818, 13.12], [3.88, 0.656, 15.2], [7.564, 9.439, 20.513], [2.976, 7.908, 21.183], [7.768, 0.809, 21.218], [1.276, 0.833, 24.865], [0.862, 5.609, 17.565], [6.527, 4.332, 24.863], [8.288, 7.702, 21.116], [4.023, 9.167, 13.632], [10.73, 2.395, 15.796], [1.519, 3.028, 16.273], [4.063, 5.856, 16.244], [4.344, 8.824, 16.025], [4.3, 9.744, 18.691], [5.578, 8.139, 14.22], [10.691, 7.037, 19.592], [5.937, 7.321, 18.195], [3.058, 7.395, 16.446], [5.15, 4.859, 16.228], [0.25, 0.947, 15.371], [6.336, 5.963, 18.708], [2.596, 6.409, 19.07], [7.068, 8.16, 15.801], [9.37, 8.738, 14.884], [10.316, 10.101, 11.863], [8.543, 7.713, 15.749], [7.32, 9.975, 18.617], [6.288, 5.108, 15.253], [5.501, 5.67, 19.978], [9.854, 2.574, 17.161], [3.524, 9.669, 14.951], [2.054, 9.366, 15.293], [1.2, 6.815, 18.467]]}, "run_times": ["melt and quench of 2 cells with the learned potential PET-MAD, 64 runs (168 atoms): 2,181 to 4,657 s each on 4 vCPUs (AMD EPYC, Intel Xeon).", "r²SCAN relaxation, 128 runs (168 atoms): 106 to 568 s each on 16 vCPUs (AMD EPYC, Intel Xeon).", "HSE06 single point, 4 runs (168 atoms): 390 to 736 s each on 16 vCPUs (AMD EPYC, Intel Xeon)."]}